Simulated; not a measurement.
{"formula": "FeIr2", "space_group": "C2/m", "property": "magnetic moments under pressure", "method": {"name": "r²SCAN, from cells of slightly less and more volume with the shape and atoms relaxed, at 0 K", "program": "dft", "known_error": "In our tests of r²SCAN on three strongly magnetic metals, the net moment's fall with pressure was within 12% of the measured one in two of them, but three times too small in YFe₂, and in 29 crystals whose d ln m/d ln V was 1 or more, another meta-GGA found no magnetic order in half, and typically differed by a factor of two in the rest."}, "notes": ["The values leave out spin–orbit coupling.", "The remaining notes are on the crystal's structure and ground state.", "r²SCAN puts the magnetic metals Cr, Fe and Co too low in energy beside many of their compounds, so one that has been made can seem unstable, most of all where that element is among its competing phases.", "r²SCAN can give a metal moments that are too large, or that the real one lacks, and can choose the wrong order."], "values": {"log_moment_slope_with_log_volume": 0.91, "hydrostatic_bulk_modulus_GPa": 278}, "structure": {"cell": {"a": 9.765, "b": 2.714, "c": 6.364, "beta": 104.94}, "sites": [["Fe", "4i", 0.032, 0, 0.3036], ["Ir", "4i", 0.31, 0, 0.3669], ["Ir", "4i", 0.3624, 0, 0.9753]], "relaxed_in": "r²SCAN", "starting_structure": "a calculated one from the Alexandria database"}, "ground_state": {"method": "r²SCAN", "program": "dft", "energy_above_hull_meV_per_atom": 50, "magnetic_order": "antiferromagnetic"}, "notes_on_the_results": {"notes": ["With 2% less and more volume (steps of 0.02 in ln V), and the shape and atoms relaxed, in the same magnetic order, the pressure changes by +5.83 and −5.29 GPa, which is a bulk modulus of 278 GPa. Each 1% of volume changes a by 0.33%, b by 0.31% and c by 0.36%, and the angles too.", "The integral of the spin density's size, which is 1.21 μB per atom, changes by −1.86% when squeezed and by +1.77% when stretched, so d ln m/d ln V is 0.91."]}, "run_times": {"this_property": ["r²SCAN relaxation in a fixed cell, 9 runs (12 atoms, 540 k-points, spin-polarised): from 36 s (2 steps) to 99 s (4 steps) on 16 vCPUs (AMD EPYC), summing to 7.8 min."]}}